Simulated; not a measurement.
{"formula": "Nd(SO4)(OH)", "space_group": "P2_1/c", "property": "effective masses", "method": {"name": "r²SCAN without spin–orbit coupling or phonons, as the bare bands' conductivity masses, averaged over each edge's carriers at 300 K", "program": "Our DFT code and BoltzTraP2 26.3.1"}, "notes": ["A carrier's mass is the harmonic mean over directions.", "The distance to the next band is the least at one k-point, among the states within 0.1 eV of the edge.", "Real 4f levels, which are left out, can lie within the gap, and then take the place of a band edge.", "Coordinates of k are in the reciprocal axes of the conventional cell.", "The remaining notes are on the crystal's structure and ground state.", "Nd is calculated as trivalent, with its 4f electrons held in the core, so their moment and levels are left out. Its PAW file is pslibrary's, regenerated with an added f projector that was set by agreement with VASP.", "The gap in r²SCAN is usually too narrow, but the 4f levels that are left out, above all Pr's and Tb's, can really lie inside a wide gap, and make the real one narrower still."], "caution": "Some of these results are doubtful; see the notes after them.", "values": {"electron_mass_mₑ": 2.4, "electron_masses_by_direction_mₑ": {"at 18° from the normal to the ab plane": 1.4, "at 18° from a": 2.4, "along b": 9.2}, "electron_density_of_states_mass_mₑ": 2.5, "effective_density_of_conduction_states_at_300_K_per_cm3": 1e+20, "conduction_bottom_at": "Γ", "distance_to_the_next_conduction_band_eV": 0.0, "hole_mass_mₑ": 3.4, "hole_masses_by_direction_mₑ": {"at 3° from [10−1]": 1.7, "at 23° from the normal to the bc plane": 3.8, "along b": 39}, "hole_density_of_states_mass_mₑ": 6.3, "effective_density_of_valence_states_at_300_K_per_cm3": 4e+20, "valence_top_at": "zone-boundary point k = (0.5, 0.5, −0.5)", "distance_to_the_next_valence_band_eV": 0.0}, "structure": {"cell": {"a": 4.491, "b": 12.491, "c": 7.043, "beta": 111.34}, "sites": [["Nd", "4e", 0.1642, 0.0644, 0.3019], ["H", "4e", 0.2101, 0.6543, 0.9742], ["S", "4e", 0.4052, 0.1455, 0.8869], ["O", "4e", 0.198, 0.0687, 0.9488], ["O", "4e", 0.2278, 0.2455, 0.8185], ["O", "4e", 0.2363, 0.5852, 0.0413], ["O", "4e", 0.3014, 0.6654, 0.4386], ["O", "4e", 0.4717, 0.0963, 0.7157]], "relaxed_in": "r²SCAN", "starting_structure": "a measured one from the Crystallography Open Database"}, "ground_state": {"method": "r²SCAN", "program": "our DFT code", "energy_above_hull_meV_per_atom": 0, "magnetic_order_without_4f_moments": "none"}, "notes_on_the_results": {"notes": ["Two bands meet at the valence top."], "on_the_method": {"known_error": "We have no test on bands as narrow as its holes', whose masses depend strongly on the functional, and whose real carriers often hop as small polarons."}}, "run_times": {"this_property": ["Our DFT code, r²SCAN single point with band energies, 5 runs (32 atoms, 24 k-points): from 12 s (bands at 54 k-points) to 38 s (bands at 257 k-points) on 16 vCPUs (AMD EPYC), summing to 2.3 min.", "Our DFT code, r²SCAN single point with band energies (32 atoms, 24 k-points, bands at 1 k-point): 15 s on 4 vCPUs (AMD EPYC).", "BoltzTraP2, band interpolation and Boltzmann transport (32 atoms, 14 bands, 559 irreducible k-points): 8 s on 4 vCPUs (AMD EPYC).", "Together these used 38 vCPU-minutes."]}}